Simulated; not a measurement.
{"formula": "MgZrCoRh", "space_group": "F-43m", "property": "Bader charges", "method": {"name": "r²SCAN, with Bader's analysis of the density", "program": "our DFT code", "known_error": "In our tests on over 100 crystals, our DFT code's and VASP's mean charges of an element differed by 0.01 e in the median, and by about 0.3 e at most, in perchlorates, where our DFT code's match a calculation with all the electrons."}, "notes": ["A Bader charge is not an oxidation state: in a salt it's usually smaller, and in an alloy it also counts how the atoms share the space.", "Our own script averages the atoms' charges, and gives any maximum of the density on a bond between two like atoms of a non-metal or metalloid to those atoms.", "Electrons between the atoms, as in an electride, count as an atom's unless the density has a maximum there.", "The remaining notes are on the crystal's structure and ground state.", "r²SCAN puts the magnetic metals Cr, Fe and Co too low in energy beside many of their compounds, so one that has been made can seem unstable, most of all where that element is among its competing phases.", "r²SCAN can give a metal moments that are too large, or that the real one lacks, and can choose the wrong order."], "caution": "The crystal's structure or ground state is in some doubt; see the notes after the results.", "structure": {"cell": {"a": 6.303}, "sites": [["Mg", "4a", 0, 0, 0], ["Zr", "4b", 0.5, 0.5, 0.5], ["Co", "4c", 0.25, 0.25, 0.25], ["Rh", "4d", 0.75, 0.75, 0.75]], "relaxed_in": "r²SCAN", "starting_structure": "a calculated one from the Alexandria database"}, "values": {"mean_charges_e": {"Mg": 1.57, "Zr": 1.49, "Co": -1.04, "Rh": -2.02}, "mean_basin_volumes_Å3": {"Mg": 5.3, "Zr": 13.7, "Co": 18.6, "Rh": 25.1}}, "ground_state": {"method": "r²SCAN", "program": "our DFT code", "energy_above_hull_meV_per_atom": 62, "magnetic_order": "antiferromagnetic"}, "notes_on_the_results": {"notes": ["The remaining notes are on the crystal's structure and ground state.", "In its magnetic order, a distortion strains the crystal by up to 0.6%, which is averaged out in the structure that is given."]}, "run_times": {"this_property": ["Our DFT code, r²SCAN single point with Bader charges (8 atoms, 1,728 k-points, spin-polarised): 31 s on 16 vCPUs (AMD EPYC)."]}}